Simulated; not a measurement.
{"formula": "SrSbO2F", "space_group": "P2_1/m", "property": "lattice thermal conductivity", "of": {"temperature_K": 300}, "method": {"name": "the phonons' Boltzmann equation with three-phonon, four-phonon and isotope scattering, and wave-like tunnelling between branches, on forces from r²SCAN", "program": "The DFT code, phono3py 4.13 and FourPhonon 1.3, with our own scripts for the force constants", "known_error": "In our test of r²SCAN near 300 K on 7 crystals with such strongly damped phonons, it was typically a factor of 1.4 from the measured value, and mostly too low."}, "notes": ["The crystal is taken as perfectly ordered, and any mixing of its elements on one kind of site, as in a solid solution, would usually lower the conductivity, and greatly if their masses differ widely.", "The conductivity is a mean over directions, for the perfect lattice as it is at 0 K, whether or not that survives to this temperature.", "The force constants were fitted to the forces in 142 randomly displaced supercells, with Born charges found by perturbation theory with r²SCAN.", "The strongest bonds set the cubic forces' share, which says little of a loosely held atom.", "The carriers' medians are weighted by the heat that each mode carries, and that of the free path needn't be the product of the other two. These medians follow whichever modes still carry the heat, so more scattering can raise them.", "The carriers' speed along a direction is only its part that way, and the figures that name no direction are of the mean.", "Branches are counted from the lowest at each wavevector.", "The phonons' mesh has 945 wavevectors, and a listed mode's share of the heat is that of all its equivalent wavevectors together. The modes nearest Γ also stand for the longer waves that the mesh misses, so their shares, and those of the lowest frequencies, depend on the mesh. The four-phonon rates are sampled at random, so the lifetime and share of a mode that is scattered mostly that way can be far off.", "Tunnelling between branches is in the conductivity, and is left out of the shares of the heat and of the medians.", "An element's sites are numbered in the order in which the structure lists them.", "Wavevectors q are in the reciprocal axes of the conventional cell.", "The values leave out spin–orbit coupling.", "The remaining notes are on the crystal's structure and ground state.", "The gap in r²SCAN is typically 20 to 30% too narrow, by our tests."], "caution": "Some of these results are doubtful; see the notes after them.", "values": {"conductivity_W_per_m_K": 2.5, "conductivity_by_axis_W_per_m_K": {"a": 1.5, "b": 4.0, "c": 2.1}, "principal_conductivities_W_per_m_K": [1.2, 2.2, 4.0], "isotopically_pure_conductivity_W_per_m_K": 2.5, "conductivity_in_100_nm_grains_W_per_m_K": 1.9, "conductivity_by_axis_within_one_100_nm_grain_W_per_m_K": {"a": 1.1, "b": 3.4, "c": 1.4}, "frequency_below_which_heat_is_carried_in_100_nm_grains_cm-1": {"50%": 63, "90%": 369}, "percent_of_heat_by_the_lowest_three_branches_in_100_nm_grains": 53, "lattice_thermal_diffusivity_mm2_per_s": 1.3, "isochoric_heat_capacity_MJ_per_m3_K": 1.86, "heat_carriers": {"median_free_path_nm": 13, "median_speed_km_per_s": 2.3, "median_lifetime_ps": 5.8, "percent_of_heat_capacity_that_carries_half_the_heat": 1.5}, "heat_carriers_along_the_best_direction": {"median_speed_km_per_s": 2.1, "median_lifetime_ps": 3.4, "percent_of_heat_capacity_that_carries_half_the_heat": 2.1}, "heat_carriers_along_the_worst_direction": {"median_speed_km_per_s": 1.3, "median_lifetime_ps": 13, "percent_of_heat_capacity_that_carries_half_the_heat": 0.22}, "frequency_below_which_heat_is_carried_cm-1": {"50%": 47, "90%": 296}, "percent_of_heat_by_frequency_cm-1": {"0 to 50": 53, "50 to 100": 21, "100 to 150": 10, "150 to 200": 3, "200 to 250": 2, "250 to 300": 1, "300 to 350": 1, "350 to 400": 2, "400 to 450": 2, "over 450": 4}, "percent_of_heat_by_branch": {"1": 12, "2": 36, "3": 16, "4": 6, "5": 4, "6": 3, "7 to 30": 23}, "modes_that_carry_the_most_heat": [{"branch": 2, "at": "q = (1/9, 0, −1/7)", "equivalent_wavevectors": 2, "frequency_cm-1": 18, "speed_km_per_s": 2.4, "lifetime_ps": 180, "percent_of_heat": 4.3}, {"branch": 2, "at": "q = (1/9, 0, 0)", "equivalent_wavevectors": 2, "frequency_cm-1": 14, "speed_km_per_s": 2.2, "lifetime_ps": 170, "percent_of_heat": 3.0}, {"branch": 2, "at": "q = (0, 0, 1/7)", "equivalent_wavevectors": 2, "frequency_cm-1": 17, "speed_km_per_s": 2.6, "lifetime_ps": 100, "percent_of_heat": 2.8}, {"branch": 3, "at": "q = (0, 1/15, 0)", "equivalent_wavevectors": 2, "frequency_cm-1": 28, "speed_km_per_s": 5.0, "lifetime_ps": 28, "percent_of_heat": 2.5}, {"branch": 2, "at": "q = (0, 1/15, 0)", "equivalent_wavevectors": 2, "frequency_cm-1": 15, "speed_km_per_s": 2.7, "lifetime_ps": 94, "percent_of_heat": 2.3}, {"branch": 3, "at": "q = (0, 0, 1/7)", "equivalent_wavevectors": 2, "frequency_cm-1": 25, "speed_km_per_s": 3.8, "lifetime_ps": 30, "percent_of_heat": 1.8}, {"branch": 1, "at": "q = (1/9, 1/15, 0)", "equivalent_wavevectors": 4, "frequency_cm-1": 15, "speed_km_per_s": 2.3, "lifetime_ps": 43, "percent_of_heat": 1.5}, {"branch": 2, "at": "q = (0, 1/15, 1/7)", "equivalent_wavevectors": 4, "frequency_cm-1": 22, "speed_km_per_s": 2.5, "lifetime_ps": 34, "percent_of_heat": 1.4}], "heat_capacity_weighted_anharmonic_linewidth_percent_of_frequency": 5.2, "cubic_forces_at_classical_thermal_displacements_percent_of_harmonic": 16, "four_phonon_percent_of_heat_carrying_phonons_scattering": 16, "tunnelling_percent_of_conductivity": 11}, "structure": {"cell": {"a": 6.42, "b": 4.056, "c": 7.772, "beta": 111.01}, "sites": [["Sr", "2e", 0.225, 0.25, 0.4557], ["Sb", "2e", 0.1766, 0.25, 0.9367], ["O", "2e", 0.0152, 0.25, 0.6752], ["O", "2e", 0.9462, 0.25, 0.0657], ["F", "2e", 0.5643, 0.25, 0.3882]], "relaxed_in": "r²SCAN", "starting_structure": "a calculated one from the Alexandria database"}, "ground_state": {"method": "r²SCAN", "program": "dft", "energy_above_hull_meV_per_atom": 59, "magnetic_order": "none"}, "notes_on_the_results": {"notes": ["The direction of the lowest principal value lies 12° from the normal to b and c.", "The conductivity would be 21% higher without four-phonon scattering, and 1% lower in the relaxation-time approximation.", "Our own correction for the longest sound waves, which phono3py's mesh samples poorly, gives 11% of the conductivity.", "The grains' walls are taken to scatter every phonon. The conductivity in grains includes 0.28 W/(m K) of tunnelling, which was calculated again with the walls' scattering added to the modes' widths. The values by axis within one grain include tunnelling.", "Tunnelling isn't calculated again for the mean values without four-phonon scattering and with one isotope of each element, but is held at 0.28 W/(m K).", "By the fitted force constants, the lowest optical mode at Γ is 44 cm⁻¹, moving the atoms mostly along a, with 37% of its kinetic energy on Sb, 36% on Sr and 19% on O (13% on O2); and the lowest mode of the waves that double the cell, at q = (1/2, 0, 0), is 21 cm⁻¹, moving the atoms mostly along c, with 51% of its kinetic energy on Sb, 32% on Sr and 14% on O. Under 40 cm⁻¹ the fit can be off by tens of cm⁻¹, and can hide a weak instability. A mode can be low because its atoms are heavy, so these shares needn't show which atom is held most loosely.", "At 300 K its phonons are strongly damped. Heat then also shifts their frequencies, which is left out, and can change the value by a third or more.", "A separate calculation of its harmonic spectrum, by frozen waves, found no imaginary mode at its own wavevectors."]}, "run_times": {"this_property": ["Drawing of randomly displaced supercells: 2 s on 4 vCPUs (Intel Xeon).", "r²SCAN single point, 124 runs: from 13 s (30 atoms, 4 k-points) to 51 s (40 atoms, 2×2×2 k-mesh) on 4 vCPUs (Intel Xeon), summing to 59 min.", "r²SCAN single point, 22 runs (50 atoms): from 6 s to 30 s (both of those: 2×2×2 k-mesh) on 16 vCPUs, summing to 6.3 min.", "r²SCAN DFPT permittivity and Born charges with their ground state (10 atoms, 50 k-points, further k-points of its own for the field's response): 8 s on 16 vCPUs (AMD EPYC).", "phono3py and FourPhonon, phonon Boltzmann transport with three-phonon scattering and randomly sampled four-phonon processes, after a fit of force constants to given forces (10 atoms, 945 three-phonon q-points): 5.0 min on 16 vCPUs (AMD EPYC).", "Together these used 7.0 vCPU-hours."]}}